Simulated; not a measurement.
{"formula": "Pt7In3", "space_group": "C2/m", "property": "electric field gradients and quadrupole couplings", "method": {"name": "r²SCAN", "program": "dft", "known_error": "These runs use's own PAW data, which differ from the ground state's."}, "notes": ["The gradients are for atoms at rest. Vzz is the tensor's principal value of largest size. A coupling is the size of eQVzz/h, for the isotope's tabulated quadrupole moment Q (Stone, IAEA, INDC(NDS)-0833, 2021). A site's number counts its element's sites in the structure's order.", "Spin–orbit coupling is left out, which can move the gradients at and beside Pt and In. In our tests it moved some heavy elements' by next to nothing, and Bi's in Bi₂Se₃ by over half."], "caution": "Some of these results are doubtful; see the notes after them.", "values": {"sites": {"Pt1": {"Vzz_1e21_V_per_m2": -10.6, "asymmetry": 0.3, "Vzz_axis": "along b"}, "Pt2": {"Vzz_1e21_V_per_m2": 11.8, "asymmetry": 0.41, "Vzz_axis": "at 29° to its shortest bond (to In)"}, "Pt3": {"Vzz_1e21_V_per_m2": -14.0, "asymmetry": 0.49, "Vzz_axis": "at 79° to its shortest bond (to In)"}, "Pt4": {"Vzz_1e21_V_per_m2": -9.52, "asymmetry": 0.35, "Vzz_axis": "at 83° to its shortest bond (to In)"}, "In1": {"Vzz_1e21_V_per_m2": -3.4, "asymmetry": 0.51, "isotope": "115In", "quadrupole_coupling_size_MHz": 63.5, "highest_NQR_line_MHz": 10.4}, "In2": {"Vzz_1e21_V_per_m2": 5.22, "asymmetry": 0.77, "isotope": "115In", "quadrupole_coupling_size_MHz": 97.5, "highest_NQR_line_MHz": 15.4}}}, "structure": {"cell": {"a": 14.574, "b": 4.07, "c": 5.725, "beta": 103.7}, "sites": [["Pt", "2a", 0, 0, 0], ["Pt", "4i", 0.201, 0, 0.6107], ["Pt", "4i", 0.3953, 0, 0.1828], ["Pt", "4i", 0.4025, 0, 0.6876], ["In", "2c", 0, 0, 0.5], ["In", "4i", 0.1945, 0, 0.1214]], "relaxed_in": "r²SCAN", "starting_structure": "a calculated one, made by putting other elements into a structure from the Materials Project or the Crystallography Open Database and relaxing it with the learned potential PET-OMat"}, "ground_state": {"method": "r²SCAN", "program": "dft", "energy_above_hull_meV_per_atom": 38, "magnetic_order": "none"}, "notes_on_the_results": {"notes": ["By Löwdin's projections in the DFT code, Pt1's d orbitals hold 9.05 electrons, and dxy + dx²−y² − (dxz + dyz)/2 − dz² is +0.03, with z along the axis of Vzz; Pt2's d orbitals hold 9.09 electrons, and dxy + dx²−y² − (dxz + dyz)/2 − dz² is −0.02, with z along the axis of Vzz; Pt3's d orbitals hold 9.08 electrons, and dxy + dx²−y² − (dxz + dyz)/2 − dz² is +0.01, with z along the axis of Vzz. These counts move charge from anions to cations, so they compare only between sites with like neighbours, and to about 0.03 electron. A positive imbalance makes Vzz more positive, but uneven p orbitals, which aren't counted, often outweigh it.", "The gradient at Pt1, Pt2, Pt3 and Pt4 is what is left of large parts that cancel.", "At In1 and In2, a coarser mesh of k-points may change the gradient by up to a quarter, or by 0.04 × 10²¹ V/m² where it is small.", "We haven't compared a gradient at Pt1, Pt2, Pt3 and Pt4 with measurement, so the known error doesn't cover it.", "The remaining notes are on the crystal's structure and ground state.", "Learned potentials relaxed some other structures of this formula and put them higher, and DFT didn't calculate them, so one may still be lower."]}, "run_times": {"this_property": ["r²SCAN single point with electric field gradients (10 atoms, 2,520 k-points): 97 s on 16 vCPUs (Intel Xeon).", "r²SCAN single point with electric field gradients on a coarser k-mesh as a check (10 atoms, 1,296 k-points): 22 s on 16 vCPUs (Intel Xeon).", "r²SCAN single point (10 atoms, 576 k-points): 20 s on 16 vCPUs (AMD EPYC).", "Together these used 37 vCPU-minutes."]}}